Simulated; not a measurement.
{"formula": "CaGaSn2", "space_group": "I4/mmm", "property": "optical response and colour of a metal", "method": {"name": "r²SCAN", "program": "dft", "known_error": "In our tests on 21 metals, its reflectance near 633 nm missed the measured one by 4 percentage points in the median, but by 19 to 28 in copper, TiN and AuAl₂, and in an earlier test by 38 in VN."}, "notes": ["The spectrum is that of independent particles, without local fields or spin–orbit coupling. The free electrons' damping isn't calculated, but taken as 0.1 eV. The transitions between bands are smeared by 0.1 eV, and their lifetimes, which would smooth peaks and dips, are left out.", "A reflectance is a flat surface's at normal incidence, and the colour is that of its mirror reflection in daylight. They and ε are means over polarisations. The film is free-standing and has that mean ε, and the sunlight is AM1.5G. The sphere is far smaller than the wavelength, and a value for a range is a mean over photon energy. The dip is the lowest clear local minimum from 390 to 750 nm, and its place is only rough.", "The lowest plasmon is taken as the first energy at which ε₁ rises through zero with an ε₂ under 2, or under 5 if that zero is sharp. The strongest peak of energy loss can lie far higher. Over 8 eV ε₁ often grazes zero, so the plasmon can be many eV wide, and another zero could have counted. Its energy hasn't been tested against measurement.", "The remaining notes are on the crystal's structure and ground state.", "r²SCAN puts grey tin, the reference for Sn, about 0.1 eV per atom too far below white tin, the metal (against the real difference in Mehl et al., arXiv:2010.07168). So a metal's formation energy can be about 0.1 eV too high for each Sn atom, as our fit to measured intermetallics also finds, with a wide scatter. That changes its energy above the hull only where elemental Sn is a competing phase."], "values": {"unscreened_plasma_energy_of_free_electrons_eV": 7.01, "least_unscreened_plasma_energy_over_polarisations_eV": 6.36, "polarisation_of_plasmon_and_onset": "across c", "lowest_plasmon_eV": 13.13, "interband_onset_eV": null, "reflectance_percent": {"450 nm": 74, "550 nm": 79, "633 nm": 73, "650 nm": 72}, "permittivity_at_633_nm": {"ε1": -16, "ε2": 41}, "dip_in_reflectance": {"wavelength_nm": 410, "reflectance_percent": 70}, "interband_ε2": {"0.5 eV": 72, "0.75 eV": 32, "1 eV": 26, "1.25 eV": 29, "1.5 eV": 35, "2 eV": 39, "3 eV": 12, "5 eV": 3.9}, "plasmonic_quality_−ε1/ε2_at_633_nm": 0.4, "colour_CIELAB": {"L*": 91, "a*": -3, "b*": 3, "C*": 4}, "sunlight_absorbed_by_an_opaque_piece_percent": 25, "daylight_through_a_10_nm_film_percent": 12, "width_of_hyperbolic_range_eV": 0.0, "absorption_of_a_small_sphere_in_water_um2_per_um3": {"400 to 700 nm": 9.3, "700 to 1350 nm": 3.6}, "mean_interband_ε2_from_800_to_2500_nm": 34}, "structure": {"cell": {"a": 4.464, "c": 9.902}, "sites": [["Ca", "2a", 0, 0, 0], ["Ga", "2b", 0, 0, 0.5], ["Sn", "4d", 0, 0.5, 0.25]], "relaxed_in": "r²SCAN", "starting_structure": "a calculated one from the Alexandria database"}, "ground_state": {"method": "r²SCAN", "program": "dft", "energy_above_hull_meV_per_atom": 128, "magnetic_order": "none"}, "notes_on_the_results": {"notes": ["The free electrons' plasma energy is 7.01 eV (7.3 across c and 6.4 along c). The plasmon is given for light polarised across c, where the crystal conducts best. With the transitions between bands, the lowest plasmon lies at 13.13 eV, where that polarisation's ε₁ rises through zero and ε₂, with the free electrons' part, is 0.16.", "Up to 8 eV, the mean ε₂ of the transitions between bands has a local peak of 40 at 1.9 eV. For light polarised across c, the ε₂ of the transitions between bands is already over 1 at 0.3 eV, the lowest energy that is looked at, so no onset is given. A clear window, in which it stays under 1 just above the plasmon, is looked for only where the plasmon lies under 5 eV.", "At 633 nm, depending on the polarisation, it reflects 75% across c and 70% along c, a contrast of 5 points.", "Between 0.5 and 5 eV, a small sphere of it in water absorbs with its most prominent peak at 1.28 eV, where its cross-section for each volume is 5.5 μm² per μm³ and ε is −4.1 + 13i for the polarisation that absorbs most. By 5 eV that cross-section has risen further, to 118. The sphere's plasmon needs ε₁ near −3.5 and a small ε₂.", "From 1.33 eV to 1.94 eV, ε₁ is negative for one polarisation and positive for another. But to count as hyperbolic it has to be larger in size than ε₂ in both, and no such range is 0.05 eV wide. Within that stretch it comes nearest at 1.59 eV, where ε is −24 + 40i across c and 17 + 27i along c."]}, "run_times": {"this_property": ["r²SCAN single point with independent-particle optics (4 atoms, 600 k-points, 60 bands, k·p interpolation between the k-points): 52 s on 4 vCPUs (Intel Xeon)."]}}